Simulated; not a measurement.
{"formula": "CaB2C", "space_group": "P4_2/mbc", "property": "orbital make-up of the electronic states", "method": {"name": "r²SCAN, with Löwdin's projections of the states", "program": "our DFT code", "known_error": "In our tests on 61 crystals, our DFT code and VASP agreed within 0.05 eV on a centre and 1 point on a share nine times in ten, but another choice of orbitals often changes a share by 10 to 60% of itself, and typically moves a centre by 0.1 eV, or by 0.3 for an early metal's d and 0.7 for a metal's p."}, "notes": ["Our DFT code projects the states on free atoms' orbitals, made orthogonal by Löwdin's method, and our own script averages over energy, so counts and shares are approximate.", "A shell's centre is the mean energy of the middle 80% of its filled states, over all its element's atoms, and its marks are the means around their 10% and 90% points. Its count includes its share of the bonds, so a formally empty shell has one too.", "Energies are from the Fermi level, and states are counted down to −17 eV. A shell may have gaps between its marks, so its centre is a mean and needn't be a level. Weight in a distant band can pull a mark far out, and the centre too.", "Densities of states are of both spins, and are converged to about 5%, except beside narrow peaks and in dips. Those at the Fermi level are averaged over about 0.1 eV, so beside a steep edge they take in its tail.", "The rest of the states lies in shells that aren't named, such as most elements' outer s, or in no orbital, as between the atoms. Most metals' empty p shells aren't projected on, so their neighbours' counts and shares take in part of that weight.", "The empty d shell of Ca is projected on for the shares, and not for the counts.", "The d shell of Ca is wide enough to take in part of the neighbours' states, so its weight at the Fermi level can be too high."], "structure": {"cell": {"a": 6.757, "c": 7.749}, "sites": [["Ca", "8g", 0.1853, 0.6853, 0.25], ["B", "8h", 0.0352, 0.1502, 0], ["B", "8h", 0.0977, 0.4045, 0], ["C", "8h", 0.1766, 0.959, 0]], "relaxed_in": "r²SCAN", "starting_structure": "a calculated one from the Alexandria database"}, "values": {"filled_shells": {"B 2p": {"electrons_per_atom": 2.6, "centre_eV": -4.24, "lower_mark_eV": null, "upper_mark_eV": -0.8}, "C 2p": {"electrons_per_atom": 3.5, "centre_eV": -4.45, "lower_mark_eV": -8.9, "upper_mark_eV": -1.3}}, "states_at_the_fermi_level_per_eV_per_atom": 0.24, "mean_states_per_eV_per_atom_in_ranges_from_the_fermi_level": {"−1.5 to 0 eV": 0.28, "−0.3 to 0 eV": 0.28, "0 to 0.3 eV": 0.21, "0 to 1.5 eV": 0.17}, "shares_at_the_fermi_level_percent": {"B 2p": 51, "C 2p": 23, "Ca 3d": 22, "the rest": 4}, "states_at_the_fermi_level_per_eV_per_atom_of_its_element": {"Ca 3d": 0.22, "B 2p": 0.25, "C 2p": 0.22}}, "ground_state": {"method": "r²SCAN", "program": "our DFT code", "energy_above_hull_meV_per_atom": 68, "magnetic_order": "none"}, "notes_on_the_results": {"notes": ["Part of B 2p lies far down, among the s bands, which pull its lower mark down to −10.8 eV, so that isn't given as a value.", "Within 1.5 eV of the Fermi level the density of states, per eV and atom and averaged over about 0.1 eV, is highest (0.36) at −0.65 eV. It stays above half of that from −1.58 to +0.38 eV, which reaches beyond those 1.5 eV. Within 1.5 eV of the Fermi level it is lowest (0.055) at the upper end of that range."]}, "run_times": {"this_property": ["Our DFT code, r²SCAN single point with density of states, 2 runs (32 atoms, 180 k-points, 900-point k-mesh for the density of states): 32 to 34 s each on 16 vCPUs (AMD EPYC).", "Of these, the runs added for the analysis of the shells (methods run: r²SCAN) used 8.5 vCPU-minutes.", "Of these, the runs added for the analysis of the Fermi level (methods run: r²SCAN) used 9.1 vCPU-minutes.", "A calculation may also rest on runs that weren't added for it."]}}